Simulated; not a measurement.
{"formula": "RhTe6Br3", "space_group": "R-3c", "property": "surface energy and band edges", "of": {"face": "(1 0 -1 0)", "termination": "Br, with Te at 1.25 Å, Te at 2.20 Å, Te at 2.50 Å and RhBr at 3.45 Å beneath it as cut"}, "method": {"name": "r²SCAN+rVV10 on a slab, with HSE06 for the band edges that are marked so", "program": "dft", "known_error": "In our tests on ten faces, ionisation energies were on average 0.4 eV off in HSE06 and 0.8 in r²SCAN, and up to 1.1 and 1.7 too low (MgO), and seven faces' affinities 0.3 and 0.4 eV off on average, and up to 0.9 and 1.2; the surface energy is untested."}, "notes": ["Layers, chains or molecules can stay where the learned potential left them, with forces under the limit, so the outer atoms' moves are unsure.", "The cut isn't flat, but goes round some atoms.", "The cut breaks no bond between nearest neighbours.", "The slab is bare and stoichiometric. A learned potential (PET-OMat) chose its cut and starting positions, from which r²SCAN+rVV10 relaxed it, with its middle held. A reconstruction may have been missed.", "The remaining notes are on the crystal's structure and ground state.", "In our tests on compounds of Rh, Ir, Pd, Pt or Au with oxygen or a halogen, the gap in r²SCAN+rVV10 was typically 30 to 50% narrower than HSE06's, which may itself be too wide.", "With spin–orbit coupling a gap in r²SCAN+rVV10 is usually too narrow, so it needn't be nearer the real one than the gap without."], "caution": "The crystal's structure or ground state is in some doubt; see the notes after the results.", "values": {"surface_energy_J_per_m2": 0.2, "ionisation_energy_eV": 6.1, "electron_affinity_eV": 4.79, "ionisation_energy_hse06_eV": 6.35, "electron_affinity_hse06_eV": 4.67, "gap_at_face_eV": 1.3, "tensile_surface_stress_averaged_over_directions_N_per_m": 0.2, "outer_atoms_move_out_from_slab_middle_A": {"Br": 0.0}}, "structure": {"cell": {"a": 14.77, "c": 9.807}, "sites": [["Rh", "6a", 0, 0, 0.25], ["Te", "36f", 0.0742, 0.1718, 0.0942], ["Br", "18e", 0.7304, 0, 0.25]], "relaxed_in": "r²SCAN+rVV10", "starting_structure": "a calculated one from the Materials Project", "slab": {"atoms": 100, "thickness_A": 21.3, "surface_cell": {"a": 9.81, "b": 14.77, "gamma": 90.0}}}, "ground_state": {"method": "r²SCAN+rVV10", "program": "dft", "energy_above_hull_meV_per_atom": 0, "magnetic_order": "none"}, "notes_on_the_results": {"notes": ["The band edges in HSE06 rest on its gap for the crystal, of 1.68 eV. In our tests on eight semiconductors of Ru or Ir, HSE06's gaps were 0.3 eV wider than measured on average, and r²SCAN's were the nearer in six.", "The values leave out spin–orbit coupling, which takes the crystal's gap from 1.30 to 1.03 eV, and can move both band edges.", "The remaining notes are on the crystal's structure and ground state.", "The ground state's band edges weren't searched for again with spin–orbit coupling, so its gap with that may be too wide."]}, "run_times": {"this_property": ["The learned potential PET-OMat, first guess at the structure, which DFT may not use (20 atoms): 11 s on 4 vCPUs (AMD EPYC).", "The learned potential PET-OMat, screening and relaxations of candidate slabs, 4 runs: from 87 s (at most 128 atoms, 1 face) to 7.7 min (at most 128 atoms, 14 faces) on 16 vCPUs (Intel Xeon), summing to 14 min.", "r²SCAN+rVV10 relaxation in a fixed cell, 8 runs (cell with vacuum): from 39 s (40 atoms, 4 k-points, 5 steps) to 5.4 min (60 atoms, 9 k-points, 7 steps) on 16 vCPUs (Intel Xeon), summing to 16 min.", "r²SCAN+rVV10 single point, 12 runs: from 18 s (20 atoms, 63 k-points) to 2.1 min (100 atoms, 6 k-points, cell with vacuum) on 16 vCPUs (Intel Xeon), summing to 9.5 min.", "r²SCAN+rVV10 single point, 3 runs (20 atoms): from 18 s (20 k-points) to 36 s (36 k-points) on 4 vCPUs (Intel Xeon), summing to 82 s.", "r²SCAN+rVV10 single point with band energies, 4 runs (cell with vacuum): from 90 s (60 atoms, 9 k-points, bands at 14 k-points) to 6.4 min (100 atoms, 6 k-points, bands at 12 k-points) on 16 vCPUs (Intel Xeon), summing to 13 min.", "r²SCAN+rVV10 single point with band energies (20 atoms, 3×3×3 k-mesh, bands at 1 k-point): 11 s on 4 vCPUs (Intel Xeon).", "HSE06 single point with band energies (20 atoms, 3×3×3 k-mesh, bands at 2 k-points): 1.8 min on 16 vCPUs (Intel Xeon).", "HSE06 single point, 3 runs (cell with vacuum): from 2.9 min (40 atoms, 4 k-points) to 5.8 min (60 atoms, 2 k-points) on 16 vCPUs (Intel Xeon), summing to 14 min.", "Together these used 18 vCPU-hours.", "These runs were for 4 cuts of its faces together."]}}